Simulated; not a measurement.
{"formula": "Ba2AlSn2F11", "space_group": "P3_2", "property": "Bader charges", "method": {"name": "r²SCAN, with Bader's analysis of the density", "program": "our DFT code", "known_error": "In our tests on over 100 crystals, our DFT code's and VASP's mean charges of an element differed by 0.01 e in the median, and by about 0.3 e at most, in perchlorates, where our DFT code's match a calculation with all the electrons."}, "notes": ["Sites are numbered by element in the order of the structure's list, and are given only where an element's atoms differ by 0.05 e or more.", "A Bader charge is not an oxidation state: in a salt it's usually smaller, and in an alloy it also counts how the atoms share the space.", "Our own script averages the atoms' charges, and gives any maximum of the density on a bond between two like atoms of a non-metal or metalloid to those atoms.", "The values leave out spin–orbit coupling.", "The remaining notes are on the crystal's structure and ground state.", "The gap of a halide in r²SCAN is typically 25 to 35% too narrow, by our tests."], "caution": "The crystal's structure or ground state is in some doubt; see the notes after the results.", "structure": {"cell": {"a": 7.75, "c": 14.889}, "sites": [["Ba", "3a", 0.038, 0.1822, 0], ["Ba", "3a", 0.4735, 0.1171, 0.807], ["Al", "3a", 0.1395, 0.4988, 0.2568], ["Sn", "3a", 0.1046, 0.4025, 0.7457], ["Sn", "3a", 0.3268, 0.2646, 0.5511], ["F", "3a", 0.0674, 0.3497, 0.1573], ["F", "3a", 0.1615, 0.3117, 0.3193], ["F", "3a", 0.2321, 0.604, 0.5624], ["F", "3a", 0.1518, 0.6222, 0.3607], ["F", "3a", 0.0856, 0.6797, 0.2037], ["F", "3a", 0.3227, 0.0887, 0.9689], ["F", "3a", 0.2525, 0.1056, 0.1482], ["F", "3a", 0.2137, 0.2023, 0.712], ["F", "3a", 0.4891, 0.0373, 0.278], ["F", "3a", 0.5416, 0.3311, 0.4483], ["F", "3a", 0.4866, 0.1425, 0.6157]], "relaxed_in": "r²SCAN", "starting_structure": "a calculated one from the Materials Project"}, "values": {"mean_charges_e": {"Ba": 1.76, "Al": 2.63, "Sn": 1.58, "F": -0.85}, "charges_of_unlike_sites_e": {"F1": -0.88, "F2": -0.89, "F3": -0.89, "F4": -0.88, "F5": -0.88, "F6": -0.82, "F7": -0.81, "F8": -0.82, "F9": -0.79, "F10": -0.82, "F11": -0.83}, "mean_basin_volumes_Å3": {"Ba": 25.1, "Al": 3.0, "Sn": 21.6, "F": 14.6}}, "ground_state": {"method": "r²SCAN", "program": "our DFT code", "energy_above_hull_meV_per_atom": 48, "magnetic_order": "none"}, "notes_on_the_results": {"notes": ["The remaining notes are on the crystal's structure and ground state.", "The crystal's relaxation moved far from the starting structure."]}, "run_times": {"this_property": ["Our DFT code, r²SCAN single point with Bader charges (48 atoms, 75 k-points): 65 s on 16 vCPUs (Intel Xeon)."]}}